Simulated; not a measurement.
{"material": "amorphous In₈₅Si₁₅ oxide", "family": "amorphous oxide semiconductors", "design": {"base": "In", "second": "Si", "second_percent": 15, "third": null, "third_percent": 0, "fourth": null, "fourth_percent": 0}, "nominal_atomic_percent": {"In": 33.01, "O": 61.17, "Si": 5.83}, "method": "One cell of this glass, which learned potentials quenched from the melt and DFT then relaxed. One cell's values scatter about the glass's. Springs kept the hot anions from pairing. So fast a quench leaves more disorder than a real glass has, and the composition may really crystallise or unmix. VASP then calculated the cells in r²SCAN+rVV10 at one k-point, without spin. A cell counts as relaxed if no force is over 0.15 eV/Å. A learned potential proposes how the ions follow a strain or a field, and directions in which it slides are pinned. That can leave one cell's modulus a fifth too high. The moduli are Voigt's averages, an upper bound. Neighbours are counted within 1.32 times the cation's usual distance to its three nearest anions, and their means are over the cations. The mean bond length averages each kind of bond's median. The formation energy is from the elements' crystals and molecules, whose runs had their own cutoff and k-meshes, with no correction. The electrons' responses are plain r²SCAN's. ε∞ is from our DFT code, by perturbation theory on a 3×3×3 mesh, with the cells as VASP had relaxed them. The ions' part of κ is VASP's, with Born charges from a finite field at one k-point. The spectrum is VASP's, of independent electrons on a 3×3×3 mesh, with the empty bands raised by HSE06's shift. Tauc's line is fitted where α is 30,000 to 200,000 per cm, and no gap is given where it ends well below the cells' lowest transitions. The index is at 633 nm, from our DFT code's ε∞, with that spectrum's dispersion.", "check_against_measurements": {"summary": "Against measurements on dense films and bulk glasses of oxides and oxynitrides, this method's mean error, and its root-mean-square error in a change, were: density 1% low and 5% (45 cases); Young's modulus 18% low and 21% (29 cases); index 1% high and 3% (34 cases); dielectric constant κ 3% low and 37% (76 cases); Tauc gap 13% low and 23% (31 cases, and 1 with no value). Over amorphous materials of all sorts, they were 1% high and 2% for 50 bond lengths, and 1% high and 13% for 53 coordination numbers. No formation energy or thermal conductivity was compared. Those cases had ε∞ from VASP's finite field at one k-point, so the index and κ with our DFT code's ε∞ haven't been compared with measurements.", "properties": {"density": {"bar": "met", "least_change_taken_as_resolved": "12%"}, "Young's modulus": {"bar": "missed, with an error in a change of 21% (23% among films), against a bar of 11% and 64% for predicting no change", "least_change_taken_as_resolved": "26%"}, "refractive index": {"bar": "missed, with an error in a change of 4.1% among films, against a bar of 3.5% and 19% for predicting no change", "least_change_taken_as_resolved": "7%"}, "dielectric constant κ": {"bar": "missed, with an error in a change of 37% (45% among films), against a bar of 15% and 90% for predicting no change", "least_change_taken_as_resolved": "57%"}, "mean bond length": {"bar": "missed, with an error in a change of 2.7% among films, against a bar of 2% and 22% for predicting no change", "least_change_taken_as_resolved": "4%"}, "mean coordination number": {"bar": "missed, with an error in a change of 13% (15% among films), against a bar of 10% and 69% for predicting no change", "least_change_taken_as_resolved": "17%"}}}, "atoms_in_the_cell": {"In": 34, "O": 63, "Si": 6}, "density_g_per_cm3": 6.426, "youngs_modulus_gpa": 121.731, "mean_coordination": 5.55, "mean_bond_length_angstrom": 2.116, "formation_energy_ev_per_atom": -1.998, "static_dielectric_constant": 14.794, "refractive_index": 2.091, "bulk_modulus_gpa": 114.389, "shear_modulus_gpa": 46.018, "electronic_dielectric_constant": 4.166, "hse06_gap_between_levels_at_gamma_ev": 2.382, "failures": [], "structure_from_the_learned_potential": {"cubic_cell_side_angstrom": 10.97, "positions_angstrom": {"In": [[6.45, 2.214, 9.139], [5.439, 0.374, 6.192], [3.371, 8.437, 8.213], [0.851, 2.515, 9.847], [4.568, 5.089, 2.625], [6.942, 4.684, 0.044], [2.601, 10.449, 0.85], [8.907, 4.519, 8.387], [6.303, 7.974, 4.189], [4.175, 7.413, 0.064], [5.979, 3.508, 5.866], [2.57, 7.751, 3.207], [3.582, 4.409, 8.682], [2.928, 2.417, 3.699], [0.825, 7.131, 5.961], [7.789, 0.212, 4.249], [7.116, 2.751, 2.989], [4.235, 2.434, 0.578], [10.274, 8.862, 3.65], [9.194, 10.878, 10.747], [1.304, 0.048, 5.288], [9.132, 0.531, 7.571], [8.678, 7.498, 9.648], [6.048, 6.833, 7.663], [0.98, 3.361, 6.677], [0.569, 9.741, 8.563], [8.572, 8.567, 6.321], [1.464, 5.005, 1.139], [0.98, 5.947, 9.018], [3.198, 0.682, 8.635], [6.109, 10.517, 1.209], [6.308, 9.868, 9.229], [3.653, 5.814, 5.638], [9.022, 5.51, 4.101]], "O": [[8.159, 6.649, 0.463], [2.407, 9.792, 9.621], [7.791, 0.541, 9.117], [3.133, 6.55, 9.385], [8.666, 2.117, 4.456], [2.972, 3.601, 1.952], [5.288, 2.092, 7.417], [4.575, 6.811, 3.869], [2.045, 4.327, 10.173], [4.29, 7.608, 6.577], [3.416, 9.554, 2.891], [5.585, 10.036, 4.337], [6.047, 1.731, 4.653], [7.511, 0.74, 2.228], [5.077, 3.725, 10.008], [9.92, 7.202, 5.097], [10.381, 8.865, 10.304], [1.984, 5.219, 7.052], [7.594, 9.571, 10.887], [0.465, 6.6, 0.061], [10.608, 4.979, 2.585], [4.174, 4.0, 4.507], [1.91, 10.721, 7.205], [10.49, 2.352, 2.622], [10.161, 9.774, 6.957], [1.928, 6.225, 4.464], [7.634, 6.617, 3.035], [10.62, 0.677, 9.289], [2.411, 2.572, 8.16], [1.203, 8.89, 4.641], [4.711, 10.355, 7.904], [7.29, 5.792, 9.021], [4.993, 4.957, 7.125], [4.55, 0.793, 2.356], [7.121, 7.115, 5.891], [7.681, 8.571, 8.208], [1.486, 8.716, 1.292], [6.506, 8.577, 2.085], [5.782, 6.277, 1.069], [5.284, 8.003, 9.286], [8.418, 3.812, 1.686], [2.588, 1.345, 10.674], [10.029, 4.265, 5.534], [5.471, 0.936, 10.542], [8.303, 9.19, 4.276], [10.226, 1.886, 6.521], [9.949, 6.39, 8.399], [4.428, 9.462, 0.412], [10.642, 0.137, 1.154], [10.014, 8.057, 1.841], [1.764, 0.863, 2.495], [7.519, 10.797, 6.34], [10.841, 3.611, 0.41], [10.891, 3.85, 8.459], [7.999, 3.217, 6.894], [5.721, 3.588, 1.65], [3.053, 6.366, 1.612], [8.028, 3.311, 9.889], [10.608, 0.014, 3.835], [1.45, 2.197, 5.069], [1.295, 7.845, 7.825], [7.18, 4.392, 4.374], [3.505, 0.505, 4.81]], "Si": [[0.125, 0.873, 2.503], [7.143, 7.168, 1.606], [9.178, 2.893, 5.753], [10.019, 3.667, 1.801], [4.269, 10.702, 3.584], [0.123, 8.083, 0.656]]}}, "structure_relaxed_by_dft": {"cubic_cell_side_angstrom": 10.95, "positions_angstrom": {"In": [[6.439, 2.217, 9.109], [5.419, 0.37, 6.174], [3.367, 8.431, 8.2], [0.846, 2.511, 9.822], [4.565, 5.085, 2.616], [6.938, 4.675, 0.046], [2.582, 10.429, 0.846], [8.893, 4.515, 8.365], [6.29, 7.957, 4.186], [4.173, 7.403, 0.066], [5.958, 3.498, 5.848], [2.558, 7.737, 3.197], [3.581, 4.408, 8.667], [2.943, 2.406, 3.701], [0.83, 7.109, 5.958], [7.781, 0.198, 4.23], [7.101, 2.744, 2.977], [4.217, 2.434, 0.575], [10.261, 8.844, 3.647], [9.168, 10.865, 10.746], [1.284, 0.044, 5.303], [9.105, 0.526, 7.559], [8.661, 7.495, 9.636], [6.032, 6.814, 7.65], [0.982, 3.357, 6.658], [0.566, 9.732, 8.551], [8.573, 8.532, 6.311], [1.467, 4.995, 1.145], [0.978, 5.946, 9.003], [3.213, 0.693, 8.637], [6.094, 10.49, 1.2], [6.299, 9.857, 9.201], [3.645, 5.804, 5.623], [9.008, 5.497, 4.096]], "O": [[8.155, 6.62, 0.464], [2.396, 9.774, 9.623], [7.767, 0.546, 9.107], [3.139, 6.534, 9.364], [8.649, 2.097, 4.446], [2.966, 3.596, 1.959], [5.26, 2.087, 7.402], [4.565, 6.797, 3.863], [2.049, 4.32, 10.162], [4.275, 7.603, 6.552], [3.412, 9.531, 2.876], [5.585, 10.017, 4.319], [6.026, 1.725, 4.628], [7.512, 0.736, 2.193], [5.077, 3.722, 9.988], [9.907, 7.182, 5.091], [10.36, 8.852, 10.283], [1.979, 5.221, 7.034], [7.586, 9.538, 10.864], [0.449, 6.579, 0.066], [10.586, 4.975, 2.59], [4.173, 3.99, 4.505], [1.917, 10.715, 7.21], [10.46, 2.35, 2.616], [10.159, 9.769, 6.915], [1.916, 6.201, 4.443], [7.613, 6.596, 3.038], [10.587, 0.676, 9.275], [2.416, 2.574, 8.137], [1.211, 8.874, 4.637], [4.696, 10.325, 7.882], [7.279, 5.778, 9.006], [4.988, 4.949, 7.113], [4.543, 0.796, 2.346], [7.109, 7.089, 5.887], [7.688, 8.576, 8.19], [1.47, 8.692, 1.308], [6.491, 8.563, 2.078], [5.774, 6.266, 1.064], [5.289, 7.988, 9.268], [8.394, 3.818, 1.679], [2.568, 1.353, 10.661], [10.01, 4.254, 5.534], [5.43, 0.926, 10.492], [8.288, 9.16, 4.268], [10.212, 1.875, 6.513], [9.928, 6.395, 8.365], [4.414, 9.451, 0.41], [10.639, 0.129, 1.152], [9.961, 8.053, 1.836], [1.767, 0.864, 2.496], [7.497, 10.778, 6.33], [10.818, 3.607, 0.403], [10.872, 3.849, 8.44], [7.978, 3.195, 6.889], [5.707, 3.578, 1.644], [3.052, 6.357, 1.606], [8.024, 3.298, 9.869], [10.581, 0.017, 3.836], [1.445, 2.189, 5.052], [1.293, 7.841, 7.816], [7.179, 4.373, 4.373], [3.496, 0.49, 4.809]], "Si": [[0.128, 0.876, 2.506], [7.139, 7.153, 1.605], [9.158, 2.877, 5.744], [9.997, 3.666, 1.794], [4.261, 10.678, 3.575], [0.106, 8.066, 0.659]]}}, "run_times": ["melt and quench on the learned potential PET-MAD-S 1.6, 6 runs (103 atoms): 5,800 to 7,606 s each on 4 vCPUs (Intel Xeon).", "r²SCAN response to a field in our DFT code, 4 runs (103 atoms): 27 to 33 s each on one H100."]}